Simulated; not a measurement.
{"formula": "Ti5Fe4Ga", "space_group": "P4/mmm", "property": "relaxed structure and formation energy", "method": {"name": "r²SCAN", "program": "dft", "known_error": "On magnetic metals in our tests, it missed measured formation enthalpies by 0.08 eV per atom and volumes by 2% on average. Its competing phases and elements may have used any of our builds. Put on one zero, their energies agreed within 0.13 meV per atom in nine of ten, but about one magnetic run in fifty ended in another state."}, "notes": ["A learned potential took the relaxation's first steps, and DFT finished it. No distortion of lower symmetry was looked for, except any that an order of spins or orbitals brings, so the crystal may be unstable against one.", "The hull is built from a list of measured and predicted phases of these elements, in the same method. Most of those were relaxed by a learned potential and then loosely by DFT, which in a few left the potential's cell as it was.", "In our tests the cohesive energies of 22 transition metals missed by 0.4 eV per atom on average, and a compound carries its elements' errors in proportion.", "The states at the Fermi level are averaged over about 0.1 eV.", "A label such as Ti1 counts that element's sites, in the structure's order.", "The formation energy is relative to ω-Ti (lower in r²SCAN than its usual form), ferromagnetic bcc Fe and α-Ga.", "Our list of phases has no other structure of this formula, so none was compared.", "r²SCAN puts the magnetic metals Cr, Fe and Co too low in energy beside many of their compounds, so one that has been made can seem unstable, most of all where that element is among its competing phases. In our tests, the formation energies of CoSb, Co₂P, Zr₂Co, HfCo₂, FeGe, FeSi and Cr₃Si lay about 0.1 to 0.2 eV per atom above measured ones, but those of Pt's alloys with Cr or Fe (CrPt₃, FePt, FePt₃ and Fe₃Pt) lay about as far below.", "r²SCAN can give a metal moments that are too large, or that the real one lacks, and can choose the wrong order."], "caution": "Some of these results are doubtful; see the notes after them.", "structure": {"cell": {"a": 3.038, "c": 15.09}, "sites": [["Ti", "1a", 0, 0, 0], ["Ti", "2g", 0, 0, 0.1966], ["Ti", "2g", 0, 0, 0.389], ["Fe", "2h", 0.5, 0.5, 0.0991], ["Fe", "2h", 0.5, 0.5, 0.2997], ["Ga", "1d", 0.5, 0.5, 0.5]], "relaxed_in": "r²SCAN", "before_relaxation": {"source": "a calculated one from the Alexandria database", "space_group": "P4/mmm", "cell": {"a": 2.974, "c": 15.252}, "sites": [["Ti", "1a", 0, 0, 0], ["Ti", "2g", 0, 0, 0.1927], ["Ti", "2g", 0, 0, 0.3838], ["Fe", "2h", 0.5, 0.5, 0.0963], ["Fe", "2h", 0.5, 0.5, 0.2902], ["Ga", "1d", 0.5, 0.5, 0.5]]}}, "values": {"formation_energy_eV_per_atom": -0.275, "energy_above_hull_meV_per_atom": 26, "cohesive_energy_eV_per_atom": 4.77, "band_gap_eV": 0.0, "states_at_fermi_level_per_eV_per_atom": 0.55, "unenhanced_sommerfeld_coefficient_mJ_per_K2_per_mol_of_atoms": 1.29, "density_g_per_cm3": 6.35, "volume_Å3_per_atom": 13.93, "magnetic_order": "ferrimagnetic", "kind_of_order_is_decided_in_this_method": false, "net_moment_μB_per_formula_unit": 1.87, "dimensions_of_bonding": 3, "is_polar": false, "nearest_neighbours_Å": {"Ti–Fe": 2.54, "Ti–Ga": 2.72}, "neighbours": {"Ti1": "8 Fe at 2.62 Å and 6 Ti (2 at 2.97 and 4 at 3.04 Å)", "Ti2": "8 Fe (4 at 2.60 and 4 at 2.65 Å) and 6 Ti (1 at 2.90, 1 at 2.97 and 4 at 3.04 Å)", "Ti3": "4 Fe at 2.54 Å, 4 Ga at 2.72 Å and 6 Ti (1 at 2.90, 4 at 3.04 and 1 at 3.35 Å)", "Fe1": "8 Ti (4 at 2.60 and 4 at 2.62 Å) and 6 Fe (1 at 2.99, 1 at 3.03 and 4 at 3.04 Å)", "Fe2": "8 Ti (4 at 2.54 and 4 at 2.65 Å), 1 Ga at 3.02 Å and 5 Fe (1 at 3.03 and 4 at 3.04 Å)", "Ga": "8 Ti at 2.72 Å, 2 Fe at 3.02 Å and 4 Ga at 3.04 Å"}, "lowest_mixture_of_other_formulas": [{"formula": "TiFe", "space_group": "Pm-3m", "share_of_atoms": 0.533, "formation_energy_eV_per_atom": -0.228, "structure_is_from": "the Materials Project"}, {"formula": "Ti5Ga3", "space_group": "I4/mcm", "share_of_atoms": 0.267, "formation_energy_eV_per_atom": -0.507, "structure_is_from": "the Materials Project"}, {"formula": "TiFe2", "space_group": "Fd-3m", "share_of_atoms": 0.2, "formation_energy_eV_per_atom": -0.218, "structure_is_by_analogy": true}], "energy_above_that_mixture_meV_per_atom": 26}, "notes_on_the_results": {"notes": ["The TiFe₂ in the mixture lies 7 meV per atom below a measured form, which is in space group P6_3/mmc (COD 1539904).", "The magnetic order is undecided, since the lowest states are too close to rank with confidence."]}, "run_times": {"relaxation_and_ground_state": ["The learned potential PET-OMat, first guess at the structure, which DFT may not use (10 atoms): 13 s on 4 vCPUs (AMD EPYC).", "r²SCAN single point, 2 runs (10 atoms, spin-polarised): 1.8 min (288 k-points, light settings) and 2.4 min (64 k-points) on 4 vCPUs.", "r²SCAN relaxation, 3 runs (spin-polarised): from 23 s (10 atoms, 288 k-points, 6 steps) to 48 s (20 atoms, 338 k-points, 5 steps) on 16 vCPUs (AMD EPYC), summing to 1.7 min.", "r²SCAN relaxation (10 atoms, 288 k-points, 7 steps): 20 s on 4 vCPUs (AMD EPYC).", "r²SCAN single point, 44 runs (10 atoms, light settings): from 9 s (324 k-points) to 86 s (324 k-points, spin-polarised) on 4 vCPUs, summing to 27 min.", "r²SCAN single point, 22 runs (spin-polarised): from 10 s (20 atoms, 162 k-points, light settings) to 27 s (20 atoms, 200 k-points, light settings) on 16 vCPUs, summing to 6.7 min.", "r²SCAN relaxation, 2 runs (20 atoms, 144 k-points, spin-polarised, 12 steps): 4.7 to 4.8 min each on 16 vCPUs (AMD EPYC).", "r²SCAN single point with band energies (10 atoms, 676 k-points, bands at 162 k-points, spin-polarised): 22 s on 16 vCPUs (AMD EPYC).", "Together these used 7.0 vCPU-hours."]}}